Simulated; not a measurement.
{"formula": "Pd2ZrGa", "space_group": "Fm-3m", "property": "relaxed structure and ground state", "method": {"name": "PBEsol", "program": "dft", "in_general": "The crystal is relaxed with density functional theory in a plane-wave PAW code, using PBEsol, a GGA functional, with spin. DFT starts from a learned potential's guess (PET-MAD or PET-OMat) where that lies near the starting structure, and from the starting structure too where the guess goes far. A few collinear magnetic orders are tried wherever a moment survives, and the relaxation keeps the starting symmetry unless such an order lowers it. All this is at 0 K, for perfectly ordered crystals, without zero-point energy, spin–orbit coupling, a Hubbard U or long-range dispersion forces."}, "structure": {"cell": {"a": 6.369}, "sites": [["Pd", "8c", 0.25, 0.25, 0.25], ["Zr", "4a", 0, 0, 0], ["Ga", "4b", 0.5, 0.5, 0.5]], "relaxed_in": "PBEsol", "starting_structure": "a calculated one from the Materials Cloud three-dimensional crystals database, as copied in the data set Massive Atomic Diversity", "before_relaxation": {"space_group": "Fm-3m", "cell": {"a": 6.366}, "sites": [["Pd", "8c", 0.25, 0.25, 0.25], ["Zr", "4a", 0, 0, 0], ["Ga", "4b", 0.5, 0.5, 0.5]]}}, "values": {"volume_Å3_per_atom": 16.15, "density_g_per_cm3": 9.61, "formation_energy_eV_per_atom": -0.754, "band_gap_eV": 0.0, "magnetic_order": "none"}, "notes_on_the_results": {"notes": ["Relaxed Pd₂ZrGa: space group Fm-3m, 4 atoms in the primitive cell, 16.15 Å³ per atom, 9.61 g/cm³", "Neighbours: Pd has 4 Zr at 2.76 Å, 4 Ga at 2.76 Å and 6 Pd at 3.18 Å. Zr has 8 Pd at 2.76 Å and 6 Ga at 3.18 Å. Ga has 8 Pd at 2.76 Å and 6 Zr at 3.18 Å.", "Formation energy: −0.754 eV per atom, from fcc Pd (space group Fm-3m), hcp Zr (space group P6_3/mmc) and α-Ga (space group Cmce).", "Magnetism: no moments. No lower state came from starting with parallel or opposed spins.", "Band gap (PBEsol): none, so it is a metal. The density of states at the Fermi level, averaged over about 0.1 eV, is 0.68 per eV per atom."]}, "run_times": {"this_calculation": ["PBEsol single point, 7 runs: from 2 s (4 atoms, 8×8×8 k-mesh, light settings) to 5 s (8 atoms, 256 k-points, spin-polarised, light settings) on 4 vCPUs (AMD EPYC), summing to 24 s.", "PBEsol relaxation, 2 runs (4 atoms): 3 s (8×8×8 k-mesh, 5 steps) and 6 s (15×15×15 k-mesh, 4 steps) on 4 vCPUs (AMD EPYC).", "PBEsol single point with band energies (4 atoms, 9×9×9 k-mesh, bands at 132 k-points): 4 s on 4 vCPUs (AMD EPYC).", "Together these used 2.5 vCPU-minutes."]}}